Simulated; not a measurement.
{"formula": "Li3LaTe3", "space_group": "R-3", "property": "refractive index and optical absorption", "method": {"name": "r²SCAN+rVV10 by independent particles, moved to HSE06's gap, without excitons, local fields, phonons or spin–orbit coupling", "program": "dft", "known_error": "In our tests on 54 crystals with direct gaps over 1.2 eV, it missed the refractive index measured below the gap by 3% on average, while Abbe numbers were about a quarter too high, and absorption near the edge was often only half the measured."}, "notes": ["If p, d or f levels of Te form a band edge, spin–orbit coupling mixes them, which can brighten a weak or forbidden transition, though not one that parity forbids, and can shrink the spread between polarisations. r²SCAN+rVV10 misplaces the f levels of La, so the transitions from or to them are unreliable.", "The onsets share the error of HSE06's gap. In our tests on 150 semiconductors to which it gave 1 to 4 eV, HSE06 missed the measured gap by 0.3 eV on average, and was up to about 1 eV too narrow in ionic ones.", "Coordinates of k are in the reciprocal axes of the conventional cell.", "The remaining notes are on the crystal's structure and ground state.", "The gap in r²SCAN+rVV10 is typically 20 to 30% too narrow, by our tests.", "With spin–orbit coupling a gap in r²SCAN+rVV10 is usually too narrow, so it needn't be nearer the real one than the gap without."], "caution": "Some of these results are doubtful; see the notes after them.", "structure": {"cell": {"a": 7.988, "c": 22.353}, "sites": [["Li", "18f", 0.0053, 0.319, 0.1231], ["La", "6c", 0, 0, 0.334], ["Te", "18f", 0.0027, 0.3498, 0.9156]], "relaxed_in": "r²SCAN+rVV10", "starting_structure": "a calculated one from the Alexandria database"}, "values": {"refractive_index_at_long_wavelengths": 2.43, "electronic_permittivity": 5.92, "refractive_index_at_589_nm": 2.67, "refractive_index_at_589_nm_by_polarisation": {"across c": 2.66, "along c": 2.7}, "birefringence_at_long_wavelengths": 0.027, "birefringence_at_589_nm": 0.042, "abbe_number": 6.8, "onset_of_direct_absorption_at_1_per_μm_eV": 2.96, "onset_above_band_gap_eV": 0.39, "onset_of_direct_absorption_at_10_per_μm_eV": 3.12, "direct_absorption_at_589_nm_per_μm": 0, "efficiency_of_an_ideal_solar_cell_0.5_μm_thick_by_direct_absorption_percent": 4.5}, "ground_state": {"method": "r²SCAN+rVV10", "program": "dft", "energy_above_hull_meV_per_atom": 34, "magnetic_order": "none"}, "notes_on_the_results": {"notes": ["Every transition is moved up by 0.35 eV, which makes the least direct gap 2.91 eV, as in HSE06. The band gap in HSE06 is 2.57 eV, and without phonons nothing is absorbed between the two.", "The transition across r²SCAN+rVV10's least direct gap, at a point near k = (0.37, 0.04, 0.17), is weak: its Kane energy 2|p|²/m is 0.07 eV, as a mean over polarisations (0.02 across c and 0.18 along c). The first transition at that point whose mean Kane energy is 1 eV or more lies 0.39 eV higher.", "Some polarisation reaches 1 per μm at 2.93 eV, and at 3.02 eV all of them do, a spread of 0.09 eV. By axis, it is first reached at 3.02 eV across c and 2.93 eV along c.", "Up to 10 eV, the mean ε₂, smoothed by 0.1 eV, has peaks of 8.9 at 3.8 eV and 8.5 at 6.4 eV.", "Sunlight (AM1.5G) offers 5.4 mA/cm² above the band gap of 2.57 eV, of which a film 500 nm thick on a mirror, with no reflection at its front, absorbs 2.2 by direct transitions. With only the radiative loss of a perfect absorber with that gap, a film's efficiency would be 4.5%. With so indirect a gap a real film also absorbs with a phonon's help, as silicon does, and could be far more efficient.", "Spin–orbit coupling, which is left out, narrows the least direct gap by 0.17 eV, and may move the onsets by as much. The Abbe number would be lower, with the edge so near to blue light."]}, "run_times": {"this_property": ["HSE06 single point with band energies (14 atoms, 25 k-points, bands at 4 k-points): 23 s on 16 vCPUs (AMD EPYC).", "r²SCAN+rVV10 single point with independent-particle optics (14 atoms, 50 k-points, 165 bands, k·p interpolation between the k-points): 95 s on 4 vCPUs (AMD EPYC).", "r²SCAN+rVV10 single point with independent-particle optics (14 atoms, 50 k-points, 1 k-point for the optics, 55 empty bands): 36 s on 4 vCPUs (AMD EPYC).", "Together these used 15 vCPU-minutes."]}}